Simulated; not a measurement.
{"formula": "Na3In2(PO4)3", "space_group": "C2/c", "property": "refractive index and optical absorption", "method": {"name": "r²SCAN by independent particles, moved to HSE06's gap, without excitons, local fields, phonons or spin–orbit coupling", "program": "dft", "known_error": "In our tests on 54 crystals with direct gaps over 1.2 eV, it missed the refractive index measured below the gap by 3% on average, while Abbe numbers were about a quarter too high, and absorption near the edge was often only half the measured."}, "notes": ["The remaining notes are on the crystal's structure and ground state.", "The gap in r²SCAN is typically 20 to 30% too narrow, by our tests."], "caution": "The crystal's structure or ground state is in some doubt; see the notes after the results.", "structure": {"cell": {"a": 12.454, "b": 12.787, "c": 6.605, "beta": 114.15}, "sites": [["Na", "4a", 0, 0, 0], ["Na", "4e", 0, 0.2241, 0.25], ["Na", "4e", 0, 0.5171, 0.25], ["In", "8f", 0.2276, 0.3439, 0.1561], ["P", "4e", 0, 0.7738, 0.25], ["P", "8f", 0.2388, 0.3982, 0.634], ["O", "8f", 0.051, 0.2971, 0.9561], ["O", "8f", 0.0889, 0.1518, 0.7162], ["O", "8f", 0.1365, 0.0764, 0.3316], ["O", "8f", 0.1648, 0.4983, 0.6224], ["O", "8f", 0.1708, 0.3368, 0.4171], ["O", "8f", 0.2377, 0.3291, 0.8288]], "relaxed_in": "r²SCAN", "starting_structure": "a calculated one from the Materials Project"}, "values": {"refractive_index_at_long_wavelengths": 1.64, "electronic_permittivity": 2.69, "refractive_index_at_589_nm": 1.65, "refractive_index_at_589_nm_by_polarisation": {"at 35° from c": 1.64, "along b": 1.65, "at 11° from a": 1.66}, "birefringence_at_long_wavelengths": 0.019, "birefringence_at_589_nm": 0.02, "abbe_number": 66, "onset_of_direct_absorption_at_1_per_μm_eV": 6.21, "onset_above_band_gap_eV": 0.84, "onset_of_direct_absorption_at_10_per_μm_eV": 7.04, "direct_absorption_at_589_nm_per_μm": 0, "efficiency_of_an_ideal_solar_cell_0.5_μm_thick_by_direct_absorption_percent": 0.0}, "ground_state": {"method": "r²SCAN", "program": "dft", "energy_above_hull_meV_per_atom": 0, "magnetic_order": "none"}, "notes_on_the_results": {"notes": ["Every transition is moved up by 1.15 eV, which makes the least direct gap 5.41 eV, as in HSE06. The band gap in HSE06 is 5.37 eV, and without phonons nothing is absorbed between the two.", "The transition across r²SCAN's least direct gap, at Γ, is weak: its Kane energy 2|p|²/m is 0.11 eV, as a mean over polarisations. That is summed over the 2 transitions within about 0.03 eV of the lowest. The first transition at that point whose mean Kane energy is 1 eV or more lies 1.39 eV higher.", "Direct absorption that is under 1 per μm, but can still matter in a thick piece, begins at the least direct gap of 5.41 eV.", "Some polarisation reaches 1 per μm at 6.00 eV, and at 6.35 eV all of them do, a spread of 0.35 eV. The first polarisation lies nearly perpendicular to the bc plane and the last along c, 81° apart.", "Up to 12 eV, the mean ε₂, smoothed by 0.1 eV, has a peak of 1.6 at 8.2 eV.", "The onsets share the error of HSE06's gap. In our tests on crystals other than halides to which it gave 4 to 6 eV, HSE06 missed 14 measured band gaps by 0.4 eV on average, nearly always too narrow, and 28 edges of absorption by as much, either way.", "The remaining notes are on the crystal's structure and ground state.", "Learned potentials relaxed some other structures of this formula and put them higher, and DFT didn't calculate them, so one may still be lower."]}, "run_times": {"this_property": ["HSE06 single point with band energies (40 atoms, 12 k-points, bands at 4 k-points): 32 s on 16 vCPUs (AMD EPYC).", "r²SCAN single point with independent-particle optics (40 atoms, 40 k-points, 20-point k-mesh for the optics, 249 bands, k·p interpolation between the k-points): 59 s on 16 vCPUs (AMD EPYC).", "r²SCAN single point with independent-particle optics (40 atoms, 40 k-points, 1 k-point for the optics, 65 empty bands): 20 s on 16 vCPUs (AMD EPYC).", "Together these used 30 vCPU-minutes."]}}